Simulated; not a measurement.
{"film": "Ir", "face": "Ir(111)", "precursor": "Ir(acac)3", "co_reactants": ["CH3OH"], "abbreviations": {"Hacac": "acetylacetone (enol), C5H8O2", "acac": "acetylacetonate, C5H7O2"}, "about": "A calculated cycle of thermal atomic layer deposition (ALD), in growth on one face of the film itself, so it says nothing of nucleation on another material. Its values are calculated, and use a measurement only where they say so. The precursor and the process may never have been tried, and volatility wasn't calculated. * marks an adsorbed species, (g) a gas and (s) a solid. Formulas show which atoms are joined, and no multiple bonds.", "caveat": "In rev-vdW-DF2's tests of this slab with Cl, CO and an adatom, a finer k-mesh than the energies' moved an energy of adsorption by up to 0.02 eV (1.0%), a wider cell (where the site was the same) by 0.05 eV (2.3%), and more held layers by 0.06 eV (2.9%), where the percentages are of those energies' mean size.", "series": ["Thermal ALD on Ir(111) with CH3OH, in which the metal's precursor changes", "Thermal ALD on Ir(111) from Ir(acac)3, in which the co-reactant changes", "Thermal ALD from Ir(acac)3 and CH3OH, in which the film or its face changes"], "conditions": "Ir(acac)3 at 10 Pa for 2 s, then CH3OH at 100 Pa for 10 s, each followed by 5 s in vacuum.", "method": {"slab": "The slab was cut from the crystal at rev-vdW-DF2's lattice (a = 3.859 Å), and is 11.1 Å thick, with its lowest 67% of atoms held.", "dft": "Plane-wave PAW DFT in our DFT code. Each adsorbed fragment and each step was calculated alone on a slab about 11 to 14 Å wide. Learned potentials proposed poses and paths, and rev-vdW-DF2 gave the structures and the adsorbates' harmonic vibrations. r²SCAN+rVV10, optB88-vdW and RPBE are single points on those. optB88-vdW is close kin to rev-vdW-DF2, so their agreement shows little. RPBE has no dispersion, and can leave a molecule unbound on those structures, which acts as a false barrier to its landing, so its kinetics means little for bulky precursors.", "network": "The steps were listed by rule: the loss of each ligand, the scissions of small fragments, chosen transfers of H and of ligands, and the ways to volatile products. A step outside that list may be faster. A metal complex or silane that any of our cycles doses is taken only in the pose in which it lands, even where a step makes it on the face. Some have a form that is lower by 0.2 to about 2 eV, so such a step can be far too slow. A larger ligand breaks down only by the one or two routes that a rough search with the learned potential PET-MAD found easiest, and takes H in one order. That choice matters: for one Ru precursor, adding other cycles' carbon fragments cut the growth 7 to 600 times, and the precursor's own deposition thousands of times.", "rates": "Harmonic transition-state theory, on the adsorbates' own modes less a saddle's lowest, with those under 50 cm⁻¹ raised to that, and ideal gases with their full entropy. There's no tunnelling, and equivalent paths count once. Diffusion and a molecule's landing in its adsorbed state are assumed to have no barrier. An atom joins or leaves a solid, with no barrier, as a bare adatom. On a flat face a lone one usually lies well above the solid, so the last ligand may leave more easily at a real step or island. A metal atom can also do so with one of the face's O, as at a kink, and in a further run with one halogen. Either can give etching, which may or may not be real. Where DFT's layers of a compound film's own elements, or of Al or Zn, gather into islands, atoms also pass straight between those and the solids, which can speed etching as well as growth, though a step's values are a lone adatom's. Other atoms first have to leave theirs.", "simulation": "Our own mean-field rate equations, with 15 sites a nm² and nothing fitted to measurements, ran from the clean face for up to 100 cycles. Residues can go on building up for thousands, so even a growth that isn't marked as still changing may later fall, or stop. By-products never return, one with a metal, Si or B but no C or H leaves no faster than its vapour pressure in that functional allows (where it isn't also a reactant, and the calculated solids and 100 Pa of O2 can make it up; RPBE's is often many powers of ten above the others', and can give false etching), and the face keeps its structure. In a cycle, residues stay on top and block the face, and a solid that their chemical potentials favour is only noted. The precursor was also run by itself, on the steps that all its cycles on this face share, and once more with its metal's carbides, nitrides, oxides and phosphides free to grow and one atomic layer of the film within reach. Any carbon of its own can also become graphite, with no barrier, in a third such run, and in no other. In those three its own O, and its N except on a nitride, are crowded as its other fragments are. No other solid has a surface of its own, so the model can miss the growth of an oxide that ends a real window. The cycles ended sooner only where they repeated exactly, or were very slow to integrate. Any others are marked as still changing if their deposit varied by over 5% plus 0.005 atoms a nm² in the last 30, unless they swing. A swing's mean can depend on the time steps. Bare foreign adatoms that are under 1e-20 a site name no solid, unless the face also holds islands of them, or bare carbon chains.", "crowding": "A fragment's binding weakens as in DFT's layers of it, or of one with the same two or more atoms other than H, and steeply beyond the densest, which a small cell can make too sharp for a large ligand. Any other, and NH3, is raised by the layer's spreading pressure times its van der Waals footprint, and if it's volatile by at most its binding. Any attraction in DFT's layers is left out, unless single atoms gather into islands. A gas with a calculated vapour pressure counts as volatile above 1e-4 Pa, a sharp switch that can itself start or stop the growth. Only this cycle's own layers lend their curves, so another cycle on this face may crowd the same fragment differently. A molecule that may lie on top of the layer takes almost no room, so one that evaporates slowly can pile up past a layer. A metal complex's saddle is raised as its reactants are, and any other by the mean of its two sides. There are no hydrogen bonds between unlike species, so NH3 and H2O are hindered too much. In 5678 of our rev-vdW-DF2 calculations of a fragment or a saddle in a layer of another, made after this rule was chosen, the mean rise was 0.52 eV, and 0.80 eV by this rule, whose mean error was 0.50 eV (77% of the rises' mean size). 40% of those layers were of O, CO, Cl or F, and 75% on pure metals. A full layer can jam, since a step's products need their whole size in it, which can give a false lack of growth. Growth can be very sensitive to those sizes: making one residue 7% smaller cut one cycle's a hundredfold, and giving fragments that differ only in H their own sizes, in place of one, moved some onsets by over 200 K, in several functionals alike. The model also assumes that H crowds only H, that bare metal atoms crowd only each other, that a co-reactant's own O, N, halogen, Si, B, Al or Zn species crowd only each other (but for O beside a halide or oxide precursor), and that all the rest crowd each other. In DFT's layers those groups do crowd each other. The assumption stands in for a real layer's defects and for reactions on top of it, so the groups' amounts can add up to more than a real face holds. One further run has a single group. Where a layer was calculated in two cells, and its lone fragment binds more strongly in the wider one than in the narrower, that gain is left out, as is any smaller repulsion."}, "checks_against_measurements": ["This model missed our pass mark against published processes (70% of each outcome right, and temperatures within 50 K, better than guessing their median and 75% in order). So did an earlier version, whose cases guided its changes. It ran at its own doses, on flat faces, and is fitted to no case, but wasn't built blind to any. Growth counted, self-limited or not, at any temperature that the paper tried, unless one foreign solid stayed favoured. The figures are rev-vdW-DF2's. Its new cases are too few for a pass. Of 6 processes that grew the metal, it grew it in 3, but all of those are just old cases with one more dose. In 6 that grew an oxide or a nitride, it grew no metal, but nothing else either. For 7 precursors, its temperatures of decomposition were a mean 219 K from the published ones (42% of the absolute temperature; +162 K with its sign), or 120 K (23%; +40 K) if their carbon can become graphite, against 85 K for guessing their median. Many of the published ones are only upper bounds, and one is disputed. On the old cases, which are no test of the changes, it grew the metal in 19 of the 24 that did (RPBE in 4, and rev-vdW-DF2 in 2 if every adsorbate crowds every other), and wrongly in 3 of the 11 that didn't. It was off by 78 K (16%; +58 K) in 18 lowest reported temperatures of growth, against 47 K for guessing, and by 267 K (50%; +255 K) in 8 of decomposition, or 126 K (24%; +37 K) with graphite, against 86 K. Temperatures outside 50 to 650 °C count as those ends, and without graphite 9 of the 15 precursors didn't decompose below 650 °C. Most of the processes that grew the metal burn the ligands of Ru, Rh or Ir, and none confirms the model's growth from a chloride, or of a silicide or an aluminide.", "Against the tabulated enthalpies of 26 whole reactions of 12 precursors (halides, carbonyls and RuO₄), for each molecule of precursor, the mean absolute error was 1.57 eV (47% of the mean size) in rev-vdW-DF2, 1.59 (47%) in r²SCAN+rVV10, 1.94 (57%) in optB88-vdW and 1.76 (52%) in RPBE. Every one was too far uphill in every method, so the methods' spread doesn't show this error. VASP repeated three of them in all but RPBE, and was a further 0.05 to 0.36 eV uphill (2% to 13% of the error). In rev-vdW-DF2, 93 differences between them of over 0.3 eV (5.1 on average) were 15% off, and 95% had the right sign. So rev-vdW-DF2 missed our pass mark (0.5 eV and 15%). For 3 that burn two precursors' ligands, the mean absolute error was 5.53 eV (8.9% of the mean size) in rev-vdW-DF2, 4.46 (7.1%) in r²SCAN+rVV10, 5.67 (9.1%) in optB88-vdW and 4.88 (7.8%) in RPBE. So rev-vdW-DF2 missed our pass mark (the same).", "Against 15 barriers of small molecules on Ru, Rh, Ir and NiAl, derived from measurements (three are those of functionals that match molecular beams, one of them RPBE), the mean absolute error was 0.41 eV (46% of the mean size) in rev-vdW-DF2, 0.50 (55%) in r²SCAN+rVV10, 0.35 (39%) in optB88-vdW and 0.16 (18%) in RPBE. On average rev-vdW-DF2 put the 7 from the gas 0.56 eV (77%) too low, the 5 splittings on the surface 0.29 eV (31%) too low and the 3 recombinations 0.28 eV (22%) too high. In rev-vdW-DF2, 29 differences between them of over 0.2 eV (0.87 on average) were 58% off, and 86% had the right sign. So rev-vdW-DF2 missed our pass mark (0.2 eV and 25%, with differences under 50% off and 85% right in sign). RPBE met it. Trends between faces are barely tested. No measured case had a halogen, a precursor or a large ligand, or was on Mo or a silicide.", "Against 9 binding energies of H, O and small molecules on Ru, Rh and Ir, derived from measurements, the mean absolute error was 0.33 eV (29% of the mean size) in rev-vdW-DF2, 0.49 (43%) in r²SCAN+rVV10, 0.33 (29%) in optB88-vdW and 0.29 (25%) in RPBE. In rev-vdW-DF2, all of them were too strong. RPBE's error is mostly that of NH₃ and two alkanes, which it binds too weakly or not at all. In rev-vdW-DF2, 7 differences between them of over 0.2 eV (0.61 on average) were 25% off, and 100% had the right sign. So rev-vdW-DF2 missed our pass mark (0.2 eV and 25%, with differences under 50% off and 85% right in sign). Trends between faces are barely tested. No measured case had a halogen, a precursor or a large ligand, or was on Mo or a compound."], "this_network": {"fragments": 51, "steps": {"with a saddle": 78, "with an estimated top": 3}, "layers": 11}, "how_steps_are_given": "Each functional's list is the reaction energy and the barrier (electronic, in eV), and log10 of the rate constant per second at 200, 300 and 400 °C. All are for the bare face, and count from reactants that lie apart, so crowding changes them. A rate is the constant times each reactant's coverage, and a landing's is for one site at its dose's pressure. The bonds and the prefactor are rev-vdW-DF2's, and the prefactor goes with the electronic barrier at 300 °C. The lists of fastest steps rank only scissions, chosen transfers and desorption, and not additions or most other reverse steps, which may be faster.", "cycle": {"simulation": "rev-vdW-DF2's at 400 °C", "outcome": "no growth of Ir, with solid C favoured", "route": "A closed route for one unit of film, which doesn't run at any useful rate. It's pieced together from the commonest steps in any of that simulation's cycles, with a preference for taking up a co-reactant and for ordinary by-products.", "net": {"reaction": "Ir(acac)3(g) + 9/2 CH3OH(g) → Ir(s) + 6 CH3CHO(g) + 3/2 C2H4(g) + 9/2 HCHO(g)", "electronic energy, and free energy at 200, 300 and 400 °C with each gas at 1 bar, in eV": {"rev-vdW-DF2": [6.78, 0.41, -0.71, -1.82], "r²SCAN+rVV10": [7.82, 1.45, 0.33, -0.78], "optB88-vdW": [6.73, 0.36, -0.76, -1.87], "RPBE": [4.51, -1.86, -2.98, -4.09]}, "agreement": "The functionals disagree on the sign at 300 °C, where they differ by up to 3.31 eV, or 277% of its mean size.", "by_other_methods": {"about": "Enthalpy at 298 K, partly from measurement. The gases and the solid's free atoms are in each method, in Gaussians, with rev-vdW-DF2's vibrations. The atoms condense by their elements' measured enthalpies of sublimation (CRC Handbook, 2000), and a compound forms from its elements in rev-vdW-DF2. It has no spin–orbit coupling, whose lowering of a heavy atom would put deposition further downhill. No rate or simulation uses it. Against the tabulated enthalpies of 12 reductions of gaseous halides and oxides by H₂, the mean absolute error was 0.46 eV (20% of the mean size) in ωB97M-V, 0.55 (23%) in ωB97M(2) and 0.35 (15%) in CCSD(T). So ωB97M-V missed our pass mark (0.5 eV and 15%). On the 26 reactions by which the slabs' methods were checked, the mean absolute error was 0.72 eV (21% of the mean size) in ωB97M-V, 0.85 (25%) in ωB97M(2) and 0.32 (9.4%) in CCSD(T). On the 3 that burn ligands, the mean absolute error was 1.68 eV (2.7% of the mean size) in ωB97M-V, 1.68 (2.7%) in ωB97M(2) and 0.32 (2.1%) in CCSD(T) (on the 1 that gave a value). No scored case had Rh or Ir.", "enthalpy_at_25_°C_eV": {"ωB97M-V": 5.92, "ωB97M(2)": 6.45}}}, "doses": [{"dose": "Ir(acac)3", "sum": "Ir(acac)3(g) + 3 CH* → Ir(s) + 6 CH3CHO(g) + 6 C*", "steps": [{"step": "Ir(acac)3(g) → Ir(acac)3*", "rev-vdW-DF2": [-2.22, 0.0, 3.6, 3.5, 3.5], "r²SCAN+rVV10": [-3.06, 0.0, 3.6, 3.5, 3.5], "optB88-vdW": [-2.22, 0.0, 3.6, 3.5, 3.5], "RPBE": [1.53, 1.53, -22.2, -19.4, -17.3]}, {"step": "Ir(acac)3* → Ir(CH3C(O)CC(CH3)O)(acac)2* + H*", "rev-vdW-DF2": [-0.91, 0.5, 9.5, 10.2, 10.7], "r²SCAN+rVV10": [-1.14, 0.5, 9.6, 10.3, 10.8], "optB88-vdW": [-0.9, 0.57, 8.8, 9.6, 10.2], "RPBE": [0.07, 0.55, 9.0, 9.8, 10.4], "bonds_at_the_saddle": "C–H 1.54 Å", "log10_prefactor": 14.6}, {"step": "Ir(CH3C(O)CC(CH3)O)(acac)2* → Ir(acac)2* + CH3C(O)CC(CH3)O*", "rev-vdW-DF2": [-0.49, 0.66, 6.4, 7.6, 8.5], "r²SCAN+rVV10": [-0.49, 0.75, 5.4, 6.8, 7.8], "optB88-vdW": [-0.45, 0.67, 6.3, 7.6, 8.4], "RPBE": [-1.0, 0.49, 8.2, 9.1, 9.8], "bonds_at_the_saddle": "Ir–O 3.27 Å", "log10_prefactor": 13.4}, {"step": "Ir(acac)2* → Ir(CH3C(O)CC(CH3)O)(acac)* + H*", "rev-vdW-DF2": [-0.8, 0.57, 8.1, 8.8, 9.3], "r²SCAN+rVV10": [-0.83, 0.56, 8.3, 8.9, 9.4], "optB88-vdW": [-0.54, 0.87, 5.0, 6.2, 7.1], "RPBE": [-0.56, 1.08, 2.8, 4.4, 5.5], "bonds_at_the_saddle": "C–H 1.50 Å", "log10_prefactor": 13.9}, {"step": "Ir(CH3C(O)CC(CH3)O)(acac)* → Ir(acac)* + CH3C(O)CC(CH3)O*", "rev-vdW-DF2": [0.24, 0.96, 4.0, 5.8, 7.1], "r²SCAN+rVV10": [0.2, 0.96, 4.0, 5.8, 7.1], "optB88-vdW": [0.21, 0.89, 4.7, 6.5, 7.6], "RPBE": [-0.28, 0.7, 6.8, 8.2, 9.1], "bonds_at_the_saddle": "Ir–O 2.69 Å", "log10_prefactor": 14.3}, {"step": "Ir(acac)* → Ir(CH3C(O)CC(CH3)O)* + H*", "rev-vdW-DF2": [-0.18, 0.9, 5.1, 6.5, 7.6], "r²SCAN+rVV10": [-0.25, 0.91, 4.9, 6.4, 7.5], "optB88-vdW": [-0.1, 0.95, 4.4, 6.0, 7.2], "RPBE": [0.08, 1.09, 3.0, 4.9, 6.1], "bonds_at_the_saddle": "C–H 1.50 Å", "log10_prefactor": 14.4}, {"step": "Ir(CH3C(O)CC(CH3)O)* → Ir* + CH3C(O)CC(CH3)O*", "rev-vdW-DF2": [0.32, 0.93, 3.7, 5.5, 6.7], "r²SCAN+rVV10": [0.33, 0.97, 3.3, 5.1, 6.4], "optB88-vdW": [0.27, 0.83, 4.8, 6.3, 7.4], "RPBE": [0.18, 0.78, 5.3, 6.7, 7.8], "bonds_at_the_saddle": "Ir–O 2.68 Å", "log10_prefactor": 13.6}, {"step": "CH3C(O)CC(CH3)O* → CH3C(C)O* + CH3CO*", "times": "3", "rev-vdW-DF2": [-0.19, 0.73, 5.0, 6.3, 7.1], "r²SCAN+rVV10": [-0.17, 0.74, 4.9, 6.2, 7.1], "optB88-vdW": [-0.17, 0.83, 4.0, 5.4, 6.4], "RPBE": [-0.48, 0.88, 3.5, 5.0, 6.0], "bonds_at_the_saddle": "C–C 1.90 Å", "log10_prefactor": 12.7}, {"step": "CH3C(C)O* → CH3CO* + C*", "times": "3", "rev-vdW-DF2": [-0.16, 0.63, 5.1, 6.3, 7.0], "r²SCAN+rVV10": [-0.36, 0.52, 6.3, 7.2, 7.8], "optB88-vdW": [-0.11, 0.71, 4.3, 5.6, 6.5], "RPBE": [0.12, 0.95, 1.7, 3.4, 4.6], "bonds_at_the_saddle": "C–C 1.96 Å", "log10_prefactor": 11.8}, {"step": "CH* → C* + H*", "times": "3", "rev-vdW-DF2": [0.47, 1.1, 2.6, 4.5, 5.8], "r²SCAN+rVV10": [0.37, 1.05, 3.2, 4.9, 6.2], "optB88-vdW": [0.5, 1.17, 1.9, 3.9, 5.3], "RPBE": [0.54, 1.17, 1.9, 3.9, 5.3], "bonds_at_the_saddle": "C–H 1.53 Å", "log10_prefactor": 14.2}, {"step": "CH3CO* + H* → CH3CHO*", "times": "6", "rev-vdW-DF2": [0.84, 0.98, 0.6, 2.5, 3.8], "r²SCAN+rVV10": [0.93, 1.11, -0.8, 1.3, 2.8], "optB88-vdW": [0.82, 0.97, 0.7, 2.6, 3.9], "RPBE": [0.96, 1.01, 0.2, 2.2, 3.6], "bonds_at_the_saddle": "C–H 1.16 Å", "log10_prefactor": 11.1}, {"step": "CH3CHO* → CH3CHO(g)", "times": "6", "rev-vdW-DF2": [0.92, 0.92, 9.1, 10.7, 11.7], "r²SCAN+rVV10": [1.19, 1.19, 6.3, 8.3, 9.7], "optB88-vdW": [0.9, 0.9, 9.3, 10.8, 11.9], "RPBE": [-0.11, 0.0, 13.0, 13.1, 13.1], "log10_prefactor": 18.8}, {"step": "Ir* → Ir(s)", "reaction_energy_eV": {"rev-vdW-DF2": -1.83, "r²SCAN+rVV10": -1.93, "optB88-vdW": -1.73, "RPBE": -1.72}}]}, {"dose": "CH3OH", "sum": "9/2 CH3OH(g) + 6 C* → 3/2 C2H4(g) + 9/2 HCHO(g) + 3 CH*", "steps": [{"step": "CH3OH(g) → CH3OH*", "times": "9/2", "rev-vdW-DF2": [-0.71, 0.0, 5.2, 5.1, 5.1], "r²SCAN+rVV10": [-0.9, 0.0, 5.2, 5.1, 5.1], "optB88-vdW": [-0.73, 0.0, 5.2, 5.1, 5.1], "RPBE": [-0.04, 0.0, 1.5, 1.7, 1.8]}, {"step": "CH3OH* → CH3O* + H*", "times": "9/2", "rev-vdW-DF2": [0.16, 0.7, 6.9, 7.8, 8.5], "r²SCAN+rVV10": [0.09, 0.77, 6.2, 7.2, 8.0], "optB88-vdW": [0.17, 0.73, 6.6, 7.6, 8.3], "RPBE": [0.36, 0.81, 5.7, 6.9, 7.7], "bonds_at_the_saddle": "O–H 1.46 Å", "log10_prefactor": 14.0}, {"step": "CH3O* → HCHO* + H*", "times": "9/2", "rev-vdW-DF2": [-0.37, 0.3, 11.0, 11.3, 11.5], "r²SCAN+rVV10": [-0.44, 0.3, 11.0, 11.3, 11.5], "optB88-vdW": [-0.31, 0.33, 10.7, 11.0, 11.3], "RPBE": [-0.26, 0.28, 11.2, 11.4, 11.6], "bonds_at_the_saddle": "C–H 1.66 Å", "log10_prefactor": 13.9}, {"step": "HCHO* → HCHO(g)", "times": "9/2", "rev-vdW-DF2": [1.08, 1.08, 7.0, 8.8, 10.0], "r²SCAN+rVV10": [1.33, 1.33, 4.3, 6.6, 8.1], "optB88-vdW": [1.03, 1.03, 7.5, 9.2, 10.4], "RPBE": [0.27, 0.27, 13.0, 13.1, 13.1], "log10_prefactor": 18.3}, {"step": "C* + H* → CH*", "times": "6", "rev-vdW-DF2": [-0.47, 0.63, 6.5, 7.6, 8.4], "r²SCAN+rVV10": [-0.37, 0.68, 6.0, 7.2, 8.1], "optB88-vdW": [-0.5, 0.66, 6.2, 7.3, 8.2], "RPBE": [-0.54, 0.62, 6.6, 7.7, 8.5], "bonds_at_the_saddle": "C–H 1.53 Å", "log10_prefactor": 13.2}, {"step": "2 CH* → C2H2*", "times": "3/2", "rev-vdW-DF2": [0.63, 1.26, -0.6, 1.8, 3.5], "r²SCAN+rVV10": [0.71, 1.31, -1.2, 1.3, 3.0], "optB88-vdW": [0.56, 1.23, -0.3, 2.0, 3.6], "RPBE": [0.58, 1.23, -0.3, 2.0, 3.6], "bonds_at_the_saddle": "C–C 2.33 Å", "log10_prefactor": 12.9}, {"step": "C2H2* + H* → CH2CH*", "times": "3/2", "rev-vdW-DF2": [0.35, 0.67, 5.7, 6.9, 7.8], "r²SCAN+rVV10": [0.48, 0.69, 5.4, 6.7, 7.6], "optB88-vdW": [0.29, 0.71, 5.3, 6.6, 7.5], "RPBE": [0.29, 0.67, 5.7, 6.9, 7.8], "bonds_at_the_saddle": "C–H 1.37 Å", "log10_prefactor": 12.8}, {"step": "CH2CH* + H* → C2H4*", "times": "3/2", "rev-vdW-DF2": [0.17, 0.45, 8.0, 8.8, 9.4], "r²SCAN+rVV10": [0.25, 0.45, 8.0, 8.8, 9.4], "optB88-vdW": [0.08, 0.48, 7.6, 8.5, 9.2], "RPBE": [0.06, 0.45, 8.0, 8.8, 9.4], "bonds_at_the_saddle": "C–H 1.48 Å", "log10_prefactor": 12.7}, {"step": "C2H4* → C2H4(g)", "times": "3/2", "rev-vdW-DF2": [1.39, 1.39, 2.7, 5.1, 6.8], "r²SCAN+rVV10": [1.6, 1.6, 0.4, 3.2, 5.2], "optB88-vdW": [1.35, 1.35, 3.1, 5.5, 7.1], "RPBE": [0.61, 0.61, 11.0, 12.0, 12.7], "log10_prefactor": 17.3}]}]}, "competing_reactions": {"fastest_steps_of_each_reactant_and_ligand": {"Ir(acac)3*": [{"step": "Ir(acac)3* → Ir(CH3C(O)CC(CH3)O)(acac)2* + H*", "values": "as above"}, {"step": "Ir(acac)3* → Ir(acac)3(g)", "rev-vdW-DF2": [2.22, 2.22, -1.2, 3.0, 5.9], "r²SCAN+rVV10": [3.06, 3.06, -10.1, -4.4, -0.3], "optB88-vdW": [2.22, 2.22, -1.2, 3.0, 5.9], "RPBE": [-1.53, 0.0, 13.0, 13.1, 13.1], "log10_prefactor": 22.5}, {"step": "Ir(acac)3* + H* → Ir(acac)2* + Hacac*", "note": "Its top isn't a converged saddle, but is held where a learned potential's was.", "rev-vdW-DF2": [-0.9, -0.5, 2.1, 3.9], "r²SCAN+rVV10": [-1.02, -0.5, 2.0, 3.8], "optB88-vdW": [-0.87, 1.56, -1.8, 1.0, 2.9], "RPBE": [-0.32, 2.11, -7.6, -3.8, -1.2], "log10_prefactor": 14.7}], "CH3OH*": [{"step": "CH3OH* → CH3OH(g)", "rev-vdW-DF2": [0.71, 0.71, 9.6, 10.7, 11.4], "r²SCAN+rVV10": [0.9, 0.9, 7.5, 9.0, 10.0], "optB88-vdW": [0.73, 0.73, 9.4, 10.5, 11.3], "RPBE": [0.04, 0.04, 13.0, 13.1, 13.1], "log10_prefactor": 16.9}, {"step": "acac* + CH3OH* → Hacac* + CH3O*", "rev-vdW-DF2": [0.27, 0.27, 9.8, 10.4, 10.8], "r²SCAN+rVV10": [0.21, 0.21, 10.3, 10.8, 11.2], "optB88-vdW": [0.29, 0.29, 9.6, 10.2, 10.6], "RPBE": [0.51, 0.51, 7.2, 8.2, 9.0], "bonds_at_the_saddle": "O–H 1.30 Å, O–H 1.16 Å", "log10_prefactor": 12.7}, {"step": "CH3OH* → CH2OH* + H*", "rev-vdW-DF2": [-0.22, 0.72, 6.8, 7.9, 8.7], "r²SCAN+rVV10": [-0.32, 0.75, 6.5, 7.7, 8.5], "optB88-vdW": [-0.16, 0.81, 5.9, 7.1, 8.1], "RPBE": [-0.01, 0.75, 6.5, 7.7, 8.5], "bonds_at_the_saddle": "C–H 1.53 Å", "log10_prefactor": 14.3}], "acac*": [{"step": "acac* + CH3OH* → Hacac* + CH3O*", "values": "as above"}, {"step": "acac* → CH3C(O)CC(CH3)O* + H*", "rev-vdW-DF2": [-0.39, 0.5, 9.4, 10.2, 10.7], "r²SCAN+rVV10": [-0.48, 0.52, 9.2, 10.0, 10.5], "optB88-vdW": [-0.36, 0.51, 9.2, 10.0, 10.6], "RPBE": [-0.46, 0.32, 11.2, 11.7, 12.0], "bonds_at_the_saddle": "C–H 1.48 Å", "log10_prefactor": 14.5}, {"step": "acac* → CH3C(CH)O* + CH3CO*", "rev-vdW-DF2": [-0.71, 0.39, 9.1, 9.8, 10.3], "r²SCAN+rVV10": [-0.8, 0.41, 9.0, 9.7, 10.2], "optB88-vdW": [-0.7, 0.37, 9.3, 10.0, 10.4], "RPBE": [-0.94, 0.36, 9.5, 10.1, 10.6], "bonds_at_the_saddle": "C–C 2.10 Å", "log10_prefactor": 13.2}]}, "the_precursor_alone": {"about": "One dose and purge of the precursor on the clean face at 400 °C, in rev-vdW-DF2's simulation.", "gases_given_off_less_taken_up_per_nm2": {"H2(g)": 4.9, "CO(g)": 2.9, "Ir(acac)3(g)": -0.48}, "left_on_each_nm2": {"C*": 4.0, "CH*": 0.16}, "one_of_its_routes": "Ir(acac)3(g) → Ir(s) + 6 CO(g) + 21/2 H2(g) + 9 C*", "steps": [{"step": "Ir(acac)3(g) → Ir(acac)3*", "values": "as above"}, {"step": "Ir(acac)3* → Ir(CH3C(O)CC(CH3)O)(acac)2* + H*", "values": "as above"}, {"step": "Ir(CH3C(O)CC(CH3)O)(acac)2* → Ir(acac)2* + CH3C(O)CC(CH3)O*", "values": "as above"}, {"step": "Ir(acac)2* → Ir(CH3C(O)CC(CH3)O)(acac)* + H*", "values": "as above"}, {"step": "Ir(CH3C(O)CC(CH3)O)(acac)* → Ir(acac)* + CH3C(O)CC(CH3)O*", "values": "as above"}, {"step": "Ir(acac)* → Ir(CH3C(O)CC(CH3)O)* + H*", "values": "as above"}, {"step": "Ir(CH3C(O)CC(CH3)O)* → Ir* + CH3C(O)CC(CH3)O*", "values": "as above"}, {"step": "CH3C(O)CC(CH3)O* → CH3C(C)O* + CH3CO*", "times": "3", "values": "as above"}, {"step": "CH3C(C)O* → CH3CO* + C*", "times": "3", "values": "as above"}, {"step": "CH3CO* → CH2CO* + H*", "times": "6", "rev-vdW-DF2": [0.23, 0.95, 3.2, 4.7, 5.8], "r²SCAN+rVV10": [0.11, 0.88, 3.9, 5.4, 6.4], "optB88-vdW": [0.33, 1.08, 1.8, 3.5, 4.8], "RPBE": [0.49, 1.19, 0.6, 2.6, 4.0], "bonds_at_the_saddle": "C–H 1.48 Å", "log10_prefactor": 13.1}, {"step": "CH2CO* → CHCO* + H*", "times": "6", "rev-vdW-DF2": [-0.23, 0.38, 10.8, 11.3, 11.7], "r²SCAN+rVV10": [-0.17, 0.45, 10.1, 10.7, 11.2], "optB88-vdW": [-0.22, 0.42, 10.3, 10.9, 11.4], "RPBE": [-0.35, 0.26, 12.1, 12.4, 12.6], "bonds_at_the_saddle": "C–H 1.43 Å", "log10_prefactor": 14.7}, {"step": "CHCO* → CO* + CH*", "times": "6", "rev-vdW-DF2": [-1.31, 0.41, 9.4, 10.1, 10.6], "r²SCAN+rVV10": [-1.49, 0.37, 9.9, 10.5, 10.9], "optB88-vdW": [-1.3, 0.44, 9.2, 9.9, 10.4], "RPBE": [-1.37, 0.39, 9.6, 10.3, 10.8], "bonds_at_the_saddle": "C–C 1.66 Å", "log10_prefactor": 13.7}, {"step": "CO* → CO(g)", "times": "6", "rev-vdW-DF2": [2.18, 2.18, -6.5, -2.7, 0.0], "r²SCAN+rVV10": [2.43, 2.43, -9.2, -4.8, -1.8], "optB88-vdW": [2.13, 2.13, -6.0, -2.3, 0.4], "RPBE": [1.8, 1.8, -2.5, 0.7, 2.9], "log10_prefactor": 16.5}, {"step": "CH* → C* + H*", "times": "6", "values": "as above"}, {"step": "2 H* → H2*", "times": "21/2", "rev-vdW-DF2": [0.96, 1.01, 4.0, 6.0, 7.3], "r²SCAN+rVV10": [1.18, 1.19, 2.2, 4.4, 6.0], "optB88-vdW": [0.88, 0.95, 4.7, 6.5, 7.8], "RPBE": [0.77, 0.93, 4.9, 6.7, 7.9], "bonds_at_the_saddle": "H–H 0.76 Å", "log10_prefactor": 14.9}, {"step": "H2* → H2(g)", "times": "21/2", "rev-vdW-DF2": [0.05, 0.05, 11.1, 11.0, 11.0], "r²SCAN+rVV10": [0.06, 0.06, 11.0, 10.9, 10.9], "optB88-vdW": [0.06, 0.06, 11.0, 10.9, 10.9], "RPBE": [-0.02, 0.0, 11.8, 11.6, 11.5], "log10_prefactor": 11.4}, {"step": "Ir* → Ir(s)", "values": "as above"}]}, "by_thermodynamics": {"about": "Each reactant's most favourable overall reaction by itself or with the film, whatever its rate, among the calculated solids and this network's gases, by rev-vdW-DF2's free energy at 300 °C.", "Ir(acac)3": {"reaction": "Ir(acac)3(g) → Ir(s) + 27/4 C(s) + 3 CO2(g) + 21/4 CH4(g)", "electronic energy, and free energy at 200, 300 and 400 °C with each gas at 1 bar, in eV": {"rev-vdW-DF2": [-4.68, -9.81, -10.78, -11.72], "r²SCAN+rVV10": [-4.52, -9.65, -10.61, -11.55], "optB88-vdW": [-4.56, -9.69, -10.65, -11.59], "RPBE": [-5.51, -10.64, -11.61, -12.55]}, "agreement": "The functionals agree on the sign at 300 °C, where they differ by up to 1.00 eV, or 9% of its mean size."}, "CH3OH": {"reaction": "CH3OH(g) → 1/4 CO2(g) + 3/4 CH4(g) + 1/2 H2O(g)", "electronic energy, and free energy at 200, 300 and 400 °C with each gas at 1 bar, in eV": {"rev-vdW-DF2": [-0.68, -0.99, -1.04, -1.09], "r²SCAN+rVV10": [-0.7, -1.01, -1.06, -1.11], "optB88-vdW": [-0.68, -0.99, -1.04, -1.1], "RPBE": [-0.78, -1.09, -1.15, -1.2]}, "agreement": "The functionals agree on the sign at 300 °C, where they differ by up to 0.11 eV, or 10% of its mean size."}}, "decomposition_in_the_gas": {"method": "Single points in Gaussian bases in our DFT code, on PBE0-D3(BJ) structures, for the single steps that a search with the learned potential OrbMol-v2 found likeliest. Saddles have transition-state theory's rates, and bonds that break without one a ceiling, from rejoining at every collision. The rates are for 10 Pa of the vapour in 100 Pa of N2, and are forward ones alone, so less is lost where the products rejoin. Surfaces, chains and routes of several steps aren't counted, and can be far faster. Against 5 measured rates of silanes' and aluminium alkyls' eliminations at high pressure, the rates were off by a mean factor of 18.1 in ωB97M-V, 19.8 in PBE0-D3(BJ) and 86.0 in r²SCAN-D4. As free-energy barriers, in ωB97M-V, 8 differences between them of over 0.2 eV (0.68 on average) were 29% off, and 100% had the right sign. So ωB97M-V missed our pass mark (tenfold, with differences under 50% off and 85% right in sign). No transition metal's rate was checked, nor the slowing at low pressure. These rates aren't in the simulation.", "Ir(acac)3": {"fastest_at_400_°C": "Ir(acac)3 → Ir(acac)2 + acac", "log10 of a ceiling on the calculated channels' forward rate per second at 200, 300 and 400 °C": {"ωB97M-V": [-12.3, -6.2, -2.0], "PBE0-D3(BJ)": [-11.5, -5.6, -1.4], "r²SCAN-D4": [-12.6, -6.5, -2.2], "ωB97M(2)": [-14.3, -7.9, -3.4]}}, "CH3OH": {"fastest_at_400_°C": "CH3OH → CH3 + OH", "log10 of a ceiling on the calculated channels' forward rate per second at 200, 300 and 400 °C": {"ωB97M-V": [-27.2, -20.1, -15.0], "PBE0-D3(BJ)": [-26.3, -19.3, -14.4], "r²SCAN-D4": [-24.5, -17.9, -13.2], "ωB97M(2)": [-27.5, -20.3, -15.2], "CCSD(T)": [-26.8, -19.7, -14.8]}}}}, "simulated_growth": {"about": "Simulated every 25 °C. Growth is the metal's atoms a nm² in the last cycle, and counts from 0.15. It's unlimited, as in chemical vapour deposition, if it's over 30 or if a dose of the precursor by itself still deposits over a quarter as much after 200 to 1,900 s of it, on the shared steps, which lack any traps or routes that this cycle's add. That deposit may then still be changing, by tenfold or more. What one reactant deposits otherwise is named at about that share, and etching is a net loss of the metal. Such rates assume an endless supply of gas. Self-limited growth needn't be saturated, since the cycle may clear the residues that stop a reactant by itself. A window is where growth is self-limited, the metal's share of the deposit is within 9 at.% of the film's, the precursor doesn't go on depositing with its residues, and no foreign solid is named. One is named only if it's favoured at the end of every dose (in unlimited growth, of the precursor's), among the elements and the incomplete set of compounds, nearly all binary, that were calculated. The face also has to hold over one atom a nm² of each of its foreign elements, even if only in whole ligands, so a solid may be favoured within a window too. Of several, the one that gains most for each of its atoms is named, though another may be more stable. All four functionals put every checked deposition from a halide, a carbonyl or RuO4 too far uphill, by about half of its enthalpy's mean size, so a lack of growth, or etching, may be false even where they agree.", "doubt": "The precursor's carbon has no sink in the model's main runs, so any that stays shuts the face, and limits the growth by assumption. A lack of deposition by the precursor alone, or a window's upper end, is therefore no sign that it's stable. In the other limit, if its carbon can also become graphite with no barrier, which may be too easy, the precursor alone first goes on depositing at 225 °C in rev-vdW-DF2. Only bare C atoms and chains become graphite, so any other fragments can jam the face, and delay that by over 100 K.", "rev-vdW-DF2": {"outcomes": {"50 to 650 °C": "no growth of Ir, with solid C favoured"}, "°C": [100, 150, 200, 250, 300, 350, 400], "Ir in a cycle": [0, 0, 0, 0, 0, 0, 0], "Ir from the precursor alone, with no sink for its carbon": [0, 0, 0, 0, 0, 0, 0], "Ir from the precursor alone, if its residues can form solids, and its carbon graphite, with no barrier": [0, 0, 0.04, 0.46, 3.3, 21, 100], "C left in broken ligands by its first dose": [14, 13, 11, 7.3, 5.6, 4.8, 4.3], "at_400_°C_where_the_cycles_give_no_growth": {"left_on_each_nm2": {"C*": 3.3, "CH*": 1.2, "C2*": 0.69, "CHC*": 0.22}, "most_limiting_step": "Ir(acac)3* → Ir(CH3C(O)CC(CH3)O)(acac)2* + H*, in the dose and purge of Ir(acac)3. Its barrier on the bare face is 0.50 eV. Made ten times faster both ways, it raises the growth a few cycles later from 6.3e-06 to 4.4e-05, the most of 45 tried that pile up no residue. Over the last 20 of 200 more cycles the mean growth is 4.4e-05 with that haste, and 6.3e-06 without."}}, "r²SCAN+rVV10": {"outcomes": {"50 to 650 °C": "no growth of Ir, with solid C favoured"}, "°C": [100, 150, 200, 250, 300, 350, 400], "Ir in a cycle": [0, 0, 0, 0, 0, 0, 0], "Ir from the precursor alone, with no sink for its carbon": [0, 0, 0, 0, 0, 0, 0], "Ir from the precursor alone, if its residues can form solids, and its carbon graphite, with no barrier": [0, 0, 0.011, 0.15, 1.3, 10, 66], "C left in broken ligands by its first dose": [14, 14, 11, 8.3, 7.1, 7.4, 6.6], "at_400_°C_where_the_cycles_give_no_growth": {"left_on_each_nm2": {"CH*": 4.0, "C*": 1.8, "C2*": 0.62, "CHC*": 0.62}, "most_limiting_step": "C2H2* → C2H2(g), in the dose and purge of CH3OH. Its barrier on the bare face is 3.38 eV. Made ten times faster both ways, it raises the growth a few cycles later from 2.1e-05 to 0.00039, the most of 44 tried that pile up no residue. Over the last 20 of 200 more cycles the mean growth is 0.00039 with that haste, and 2.1e-05 without."}}, "optB88-vdW": {"outcomes": {"50 to 650 °C": "no growth of Ir, with solid C favoured"}, "°C": [100, 150, 200, 250, 300, 350, 400], "Ir in a cycle": [0, 0, 0, 0, 0, 0, 0], "Ir from the precursor alone, with no sink for its carbon": [0, 0, 0, 0, 0, 0, 0], "Ir from the precursor alone, if its residues can form solids, and its carbon graphite, with no barrier": [0, 0, 0.055, 0.58, 4.2, 26, 120], "C left in broken ligands by its first dose": [14, 13, 12, 9.1, 7.1, 5.4, 4.2], "at_400_°C_where_the_cycles_give_no_growth": {"left_on_each_nm2": {"C*": 3.9, "CH*": 0.45, "C2*": 0.33, "CHC*": 0.099}, "most_limiting_step": "Ir(acac)3* → Ir(CH3C(O)CC(CH3)O)(acac)2* + H*, in the dose and purge of Ir(acac)3. Its barrier on the bare face is 0.57 eV. Made ten times faster both ways, it raises the growth a few cycles later from 1.8e-05 to 0.00018, the most of 47 tried that pile up no residue. Over the last 20 of 200 more cycles the mean growth is 0.00018 with that haste, and 1.8e-05 without."}}, "RPBE": {"outcomes": {"50 to 650 °C": "no growth of Ir"}, "°C": [100, 150, 200, 250, 300, 350, 400], "Ir in a cycle": [0, 0, 0, 0, 0, 0, 0], "Ir from the precursor alone, with no sink for its carbon": [0, 0, 0, 0, 0, 0, 0], "Ir from the precursor alone, if its residues can form solids, and its carbon graphite, with no barrier": [0, 0, 0, 0, 0, 0, 0], "C left in broken ligands by its first dose": [0, 0, 0, 0, 0, 0, 0], "at_400_°C_where_the_cycles_give_no_growth": {"left_on_each_nm2": {"C*": 0.7, "O*": 0.12}}}, "rev-vdW-DF2, if every adsorbate crowds every other": {"50 to 650 °C": "no growth of Ir, with solid C favoured"}}, "one_simulated_cycle": {"about": "Cycle 4 of rev-vdW-DF2's simulation at 400 °C, on each nm². Only the largest amounts are given.", "doses": [{"dose": "Ir(acac)3", "gases_given_off_less_taken_up": {"H2(g)": 0.21, "C2H2(g)": 0.078}, "left_after_its_purge": {"C*": 3.6, "C2*": 0.81, "CH*": 0.71, "CHC*": 0.14}}, {"dose": "CH3OH", "gases_given_off_less_taken_up": {"H2(g)": 160, "CH3OH(g)": -97, "CO(g)": 61, "HCHO(g)": 33, "CO2(g)": 1.0, "C2H2(g)": 0.61, "H2O(g)": 0.36}, "left_after_its_purge": {"C*": 3.3, "CH*": 1.2, "C2*": 0.69, "CHC*": 0.22}}]}, "simulated_window_up_to_400_°C": {"rev-vdW-DF2": "none", "r²SCAN+rVV10": "none", "optB88-vdW": "none", "RPBE": "none", "agreement": "No functional has one.", "rev-vdW-DF2, if every adsorbate crowds every other": "none"}}